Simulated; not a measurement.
{"formula": "Mg2Rh3In5", "space_group": "C2/c", "property": "Bader charges", "method": {"name": "r²SCAN, with Bader's analysis of the density", "program": "our DFT code", "known_error": "In our tests on over 100 crystals, our DFT code's and VASP's mean charges of an element differed by 0.01 e in the median, and by about 0.3 e at most, in perchlorates, where our DFT code's match a calculation with all the electrons."}, "notes": ["Sites are numbered by element in the order of the structure's list, and are given only where an element's atoms differ by 0.05 e or more.", "A Bader charge is not an oxidation state: in a salt it's usually smaller, and in an alloy it also counts how the atoms share the space.", "Our own script averages the atoms' charges, and gives any maximum of the density on a bond between two like atoms of a non-metal or metalloid to those atoms.", "Electrons between the atoms, as in an electride, count as an atom's unless the density has a maximum there."], "structure": {"cell": {"a": 10.789, "b": 13.636, "c": 5.618, "beta": 107.82}, "sites": [["Mg", "8f", 0.1156, 0.2065, 0.0331], ["Rh", "4e", 0, 0.5059, 0.25], ["Rh", "8f", 0.1247, 0.1531, 0.5223], ["In", "4e", 0, 0.9942, 0.25], ["In", "8f", 0.1209, 0.3468, 0.5504], ["In", "8f", 0.2077, 0.4391, 0.1131]], "relaxed_in": "r²SCAN", "starting_structure": "a calculated one from the Alexandria database"}, "values": {"mean_charges_e": {"Mg": 1.53, "Rh": -1.26, "In": 0.14}, "charges_of_unlike_sites_e": {"Rh1": -0.86, "Rh2": -1.46, "In1": 0.26, "In2": 0.12, "In3": 0.1}, "mean_basin_volumes_Å3": {"Mg": 7.1, "Rh": 24.0, "In": 22.1}}, "ground_state": {"method": "r²SCAN", "program": "our DFT code", "energy_above_hull_meV_per_atom": 90, "magnetic_order": "none"}, "run_times": {"this_property": ["Our DFT code, r²SCAN single point with Bader charges (20 atoms, 240 k-points): 45 s on 16 vCPUs (Intel Xeon)."]}}